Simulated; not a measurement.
{"formula": "BaYTl2", "space_group": "P4/mmm", "property": "Bader charges", "method": {"name": "r²SCAN, with Bader's analysis of the density", "program": "our DFT code", "known_error": "In our tests on over 100 crystals, our DFT code's and VASP's mean charges of an element differed by 0.01 e in the median, and by about 0.3 e at most, in perchlorates, where our DFT code's match a calculation with all the electrons."}, "notes": ["A Bader charge is not an oxidation state: in a salt it's usually smaller, and in an alloy it also counts how the atoms share the space.", "Our own script averages the atoms' charges, and gives any maximum of the density on a bond between two like atoms of a non-metal or metalloid to those atoms.", "Electrons between the atoms, as in an electride, count as an atom's unless the density has a maximum there.", "The values leave out spin–orbit coupling."], "structure": {"cell": {"a": 3.986, "c": 8.113}, "sites": [["Ba", "1a", 0, 0, 0], ["Y", "1b", 0, 0, 0.5], ["Tl", "2h", 0.5, 0.5, 0.2923]], "relaxed_in": "r²SCAN", "starting_structure": "a calculated one from the Alexandria database"}, "values": {"mean_charges_e": {"Ba": 1.14, "Y": 1.54, "Tl": -1.34}, "mean_basin_volumes_Å3": {"Ba": 30.1, "Y": 19.0, "Tl": 39.9}}, "ground_state": {"method": "r²SCAN", "program": "our DFT code", "energy_above_hull_meV_per_atom": 17, "magnetic_order": "none"}, "run_times": {"this_property": ["Our DFT code, r²SCAN single point with Bader charges (4 atoms, 1,620 k-points): 14 s on 4 vCPUs (Intel Xeon)."]}}